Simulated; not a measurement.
{"material": "I4/mcm CuAl₂(101) on P6₃/mcm Sc₅Si₃(10-11)", "family": "joints between two conductors", "design": {"substrate": "Sc5Si3", "film": "CuAl2", "fit": 1}, "method": "One abrupt interface between two stoichiometric slabs in vacuum, at 0 K, with the film strained to the substrate. Indices are on the axes of each space group's standard setting. Each crystal was relaxed beforehand in r²SCAN+rVV10 in VASP. The learned potential PET-MAD ranked its faces and endings, and with D3 chose the arrangement, and but for magnetic metals and some other magnets set the film's thinning and inner displacements and each slab's far face, which DFT holds as they are. r²SCAN+rVV10 in our DFT code (PAW, 480 eV, dipole correction) relaxed up to 6 Å on each side of the interface, and the same atoms of each slab alone, for up to three pairs of endings. The values are those of the pair with the highest work of separation less the cost of its two cuts, which is the potential's less what the bare slabs gain in DFT.", "check_against_measurements": {"summary": "The works were compared with published values for 30 pairs. The 6 pairs of solid elements, whose values rest on estimated surface energies, were 0.27 J/m² off (root mean square), but the 24 of a metal on a carbide, nitride or boride, mostly measured as liquid drops and then raised by 28% (the median by which the solid metals' calculated surface energies exceed their liquids' measured surface tensions), were 1.3 J/m² too high on average, and their differences hardly beat predicting none (1.15 against 1.26 J/m²). The work functions of 41 faces, nearly all of elements, were 0.31 eV off, and 0.11 eV too low on average. Works between other compounds, and the distance, are unchecked. About a fifth of the library was added after this comparison: most of its magnets, ordered alloys and semimetals, every crystal of over 24 atoms, and those with Pr, Nd or a noble gas.", "properties": {"work of separation": {"bar": "missed, with an error in a change of 1.18 J/m², against a bar of 0.45 and 1.44 for predicting no change", "least_change_taken_as_resolved": "1.45 J/m²"}, "contact potential": {"bar": "missed, with an error in a change of 0.41 eV, against a bar of 0.30 and 0.82 for predicting no change", "least_change_taken_as_resolved": "0.45 eV"}}}, "warnings": ["Nothing tests how far the two crystals would react in time, or whether this interface could be grown. Other faces, endings or oxygen contents can give very different values."], "caution": "Some of these results are doubtful; see the notes after them.", "substrate": {"formula": "Sc5Si3", "space_group": "P6_3/mcm", "lattice_lengths_A": [7.882, 7.882, 5.826], "face": "(10-11)", "cells_in_the_ending": 1, "outer_planes_before_relaxing": "Sc, ScSi at 0.7 Å, ScSi at 1.1 Å, ScSi at 1.6 Å (the cut goes through a plane of Sc₂, and leaves it partly filled, with Sc)", "on_the_relaxed_bare_face": "each element's outermost atom lies at a depth of 0.0 Å for Sc and 0.4 Å for Si", "bare_work_function_eV": 3.35}, "film": {"formula": "CuAl2", "space_group": "I4/mcm", "lattice_lengths_A": [5.99, 5.99, 4.791], "face": "(101)", "cells_in_the_ending": 1, "outer_planes_before_relaxing": "Al, Cu at 0.3 Å, Al at 0.7 Å, Al at 1.9 Å", "on_the_relaxed_bare_face": "each element's outermost atom lies at a depth of 0.0 Å for Al and 0.3 Å for Cu", "note": "The lattice lengths are the unstrained crystal's, and the bare levels the strained film's.", "bare_work_function_eV": 4.62}, "fit": "3 cells of CuAl₂(101) on 1 of Sc₅Si₃(10-11), with [10-1] along [1-210], in 70.7 Å² and 111 atoms; the film is strained by +2.8% and −0.1% in the plane and −1.4% along its normal", "values": {"work_of_separation_J_per_m2": 3.08, "shortest_distance_across_A": 2.46, "contact_potential_eV": 1.27}, "standard_errors": {}, "definitions": {"work_of_separation_J_per_m2": "The energy to part the interface into two relaxed slabs, with the film still strained.", "shortest_distance_across_A": "The shortest distance between an atom of the substrate and one of the film.", "contact_potential_eV": "The film's work function less the substrate's, on the bare faces that join."}, "search": ["the learned potential PET-MAD, with D3's dispersion, relaxed 96 placings of 3 pairs of endings, and has a work of separation of 3.24 J/m² for this one", "Sc₅Si₃ ends, before relaxing and in one cell of its face, in Sc, ScSi at 0.7 Å, ScSi at 1.1 Å, ScSi at 1.6 Å (the cut goes through a plane of Sc₂, and leaves it partly filled, with Sc)", "CuAl₂ ends, before relaxing and in one cell of its face, in Al, Cu at 0.3 Å, Al at 0.7 Å, Al at 1.9 Å"], "other_endings": ["in the same DFT with Sc₅Si₃ ending in ScSi, Sc₂ at 0.7 Å, ScSi at 1.4 Å, ScSi at 1.8 Å, which ranks 0.21 J/m² behind: contact potential +1.28 eV and work of separation 2.88 J/m², with a bare work function of 3.34 eV for Sc₅Si₃ and Cu–Si nearest across (its joined cell's furthest atom, of Al, moved 3.23 Å; less sure, for a rearranged joined cell)", "in the same DFT with Sc₅Si₃ ending in ScSi, ScSi at 0.4 Å, Sc₂ at 1.1 Å, ScSi at 1.8 Å, which ranks 0.56 J/m² behind: contact potential +0.91 eV and work of separation 2.53 J/m², with a bare work function of 3.72 eV for Sc₅Si₃ and Cu–Si nearest across (its joined cell's furthest atom, of Al, moved 1.61 Å; less sure, for a rearranged joined cell)"], "bonding": "shortest distance across 2.46 Å (Al–Si, the film's atom first); contacts within 1.17 times their covalent radii and 0.7 Å of both atoms' shortest: Al–Si 5.7 per nm² at 2.46–2.69 Å, Cu–Si 1.4 per nm² at 2.49 Å, Cu–Sc 8.5 per nm² at 2.64–3.42 Å, Al–Sc 28.3 per nm² at 2.83–3.33 Å", "structure": {"cell_A": [[7.882, 0.0, 0.0], [3.941, 8.974, 0.0], [0.0, 0.0, 38.4]], "symbols": "Sc Si Sc Sc Si Sc Si Sc Sc Si Sc Sc Si Sc Si Sc Sc Si Sc Sc Si Sc Si Sc Sc Si Sc Sc Si Sc Si Sc Sc Si Sc Sc Si Sc Si Sc Sc Si Sc Sc Si Sc Si Sc Al Cu Al Al Cu Al Al Cu Al Al Cu Al Al Cu Al Al Cu Al Al Cu Al Al Cu Al Al Cu Al Al Cu Al Al Cu Al Al Cu Al Al Cu Al Al Cu Al Al Cu Al Al Cu Al Al Cu Al Al Cu Al Al Cu Al Al Cu Al Al Cu Al", "substrate_atoms": 48, "positions_from_the_learned_potential_A": [[3.0, 4.5, 6.6], [5.38, 5.49, 6.98], [3.8, 7.79, 7.08], [1.96, 1.34, 7.64], [7.15, 1.44, 7.49], [7.76, 4.16, 7.66], [9.46, 6.37, 7.95], [4.93, 2.66, 8.53], [6.9, 7.17, 8.62], [2.4, 3.47, 9.16], [3.97, 5.87, 9.34], [9.78, 8.52, 9.61], [4.78, 8.54, 9.62], [7.88, 2.27, 10.04], [6.34, 4.59, 10.11], [2.98, 0.77, 10.75], [8.85, 5.36, 10.75], [5.49, 1.58, 11.37], [3.94, 3.93, 11.5], [5.98, 6.62, 11.85], [3.11, 6.62, 11.85], [7.88, 0.32, 12.22], [1.56, 2.68, 12.32], [8.83, 7.87, 12.92], [6.93, 3.47, 12.99], [6.33, 8.67, 13.6], [3.94, 2.05, 13.69], [9.79, 4.74, 14.05], [4.78, 4.73, 14.05], [3.94, 7.4, 14.43], [6.35, 0.79, 14.51], [6.93, 5.97, 15.14], [0.96, 1.62, 15.14], [9.44, 6.76, 15.81], [3.96, 0.11, 15.84], [5.92, 2.84, 16.22], [3.1, 2.8, 16.29], [3.88, 5.46, 16.65], [5.5, 7.85, 16.73], [8.88, 4.19, 17.4], [10.89, 8.7, 17.33], [6.25, 4.99, 17.77], [7.9, 7.3, 18.17], [1.98, 1.09, 18.28], [4.77, 1.04, 18.33], [4.2, 3.61, 19.37], [10.35, 6.17, 18.85], [5.05, 6.92, 19.5], [4.94, 8.12, 31.8], [6.78, 6.52, 31.6], [4.44, 5.47, 31.21], [10.76, 7.46, 30.08], [8.44, 6.46, 29.71], [6.1, 7.46, 29.35], [4.52, 5.53, 28.23], [10.02, 6.5, 27.87], [7.64, 5.52, 27.53], [6.09, 7.43, 26.4], [3.7, 6.48, 26.04], [5.25, 4.45, 25.69], [7.6, 5.58, 24.61], [5.3, 6.46, 24.18], [2.95, 5.47, 23.93], [5.26, 4.52, 22.33], [6.82, 6.54, 22.23], [4.61, 7.75, 22.16], [3.01, 5.77, 21.26], [8.61, 6.55, 20.58], [6.99, 4.78, 20.1], [8.88, 5.13, 31.8], [2.84, 3.52, 31.6], [8.38, 2.48, 31.21], [6.82, 4.47, 30.08], [4.49, 3.47, 29.71], [2.16, 4.47, 29.35], [8.46, 2.54, 28.23], [6.07, 3.51, 27.87], [3.7, 2.53, 27.53], [2.15, 4.44, 26.4], [7.64, 3.49, 26.04], [1.31, 1.46, 25.69], [3.7, 2.55, 24.51], [9.24, 3.5, 24.24], [6.75, 2.62, 23.88], [1.3, 1.55, 22.65], [2.93, 3.5, 22.23], [8.51, 4.64, 22.27], [7.04, 2.25, 18.88], [6.82, 2.71, 21.35], [1.4, 3.07, 20.25], [4.94, 2.14, 31.8], [6.78, 0.53, 31.6], [8.38, 8.47, 31.21], [2.88, 1.48, 30.08], [0.55, 0.48, 29.71], [6.1, 1.48, 29.35], [8.46, 8.52, 28.23], [2.13, 0.52, 27.87], [11.58, 8.52, 27.53], [6.09, 1.45, 26.4], [3.7, 0.5, 26.04], [9.19, 7.44, 25.69], [11.56, 8.54, 24.61], [5.24, 0.53, 24.22], [6.8, 8.57, 23.82], [9.21, 7.49, 22.77], [6.82, 0.52, 22.42], [4.56, 1.61, 21.98], [6.96, 8.72, 20.8], [0.45, 0.64, 20.44], [10.03, 8.58, 20.16]], "relaxed_positions_A": [[3.0, 4.5, 6.6], [5.38, 5.49, 6.98], [3.8, 7.79, 7.08], [1.96, 1.34, 7.64], [7.15, 1.44, 7.49], [7.76, 4.16, 7.66], [9.46, 6.37, 7.95], [4.93, 2.66, 8.53], [6.9, 7.17, 8.62], [2.4, 3.47, 9.16], [3.97, 5.87, 9.34], [9.78, 8.52, 9.61], [4.78, 8.54, 9.62], [7.88, 2.27, 10.04], [6.34, 4.59, 10.11], [2.98, 0.77, 10.75], [8.85, 5.36, 10.75], [5.49, 1.58, 11.37], [3.94, 3.93, 11.5], [5.98, 6.62, 11.85], [3.11, 6.62, 11.85], [7.88, 0.32, 12.22], [1.56, 2.68, 12.32], [8.83, 7.87, 12.92], [6.93, 3.47, 12.99], [6.33, 8.67, 13.6], [3.94, 2.05, 13.69], [9.8, 4.74, 14.08], [4.77, 4.73, 14.06], [3.94, 7.41, 14.45], [6.35, 0.8, 14.52], [6.92, 5.99, 15.16], [0.97, 1.62, 15.17], [9.43, 6.77, 15.83], [3.95, 0.11, 15.85], [5.93, 2.84, 16.22], [3.11, 2.81, 16.34], [3.87, 5.46, 16.66], [5.5, 7.85, 16.78], [8.88, 4.19, 17.42], [10.88, 8.69, 17.38], [6.25, 4.97, 17.82], [7.91, 7.3, 18.19], [1.98, 1.08, 18.33], [4.76, 1.05, 18.35], [4.19, 3.59, 19.39], [10.35, 6.15, 18.89], [5.03, 6.94, 19.51], [4.99, 8.13, 31.85], [6.83, 6.53, 31.66], [4.49, 5.49, 31.27], [10.81, 7.47, 30.14], [8.49, 6.48, 29.77], [6.16, 7.47, 29.4], [4.57, 5.54, 28.29], [10.07, 6.51, 27.92], [7.69, 5.54, 27.58], [6.14, 7.45, 26.45], [3.75, 6.49, 26.1], [5.3, 4.46, 25.75], [7.66, 5.59, 24.65], [5.33, 6.48, 24.24], [2.96, 5.5, 23.98], [5.26, 4.5, 22.39], [6.82, 6.52, 22.28], [4.58, 7.7, 22.21], [2.99, 5.73, 21.28], [8.6, 6.52, 20.61], [6.91, 4.78, 20.18], [8.93, 5.14, 31.85], [2.89, 3.54, 31.66], [8.43, 2.5, 31.27], [6.87, 4.48, 30.14], [4.55, 3.49, 29.77], [2.21, 4.48, 29.4], [8.52, 2.55, 28.29], [6.13, 3.52, 27.92], [3.75, 2.55, 27.58], [2.2, 4.45, 26.45], [7.69, 3.5, 26.1], [1.36, 1.47, 25.75], [3.75, 2.56, 24.56], [9.28, 3.51, 24.29], [6.78, 2.6, 23.94], [1.29, 1.53, 22.68], [2.93, 3.49, 22.28], [8.47, 4.6, 22.3], [7.04, 2.25, 18.89], [6.81, 2.68, 21.39], [1.37, 3.05, 20.3], [4.99, 2.15, 31.85], [6.83, 0.55, 31.66], [8.43, 8.48, 31.27], [2.93, 1.49, 30.14], [0.6, 0.49, 29.77], [6.16, 1.49, 29.4], [8.52, 8.54, 28.29], [2.18, 0.53, 27.92], [11.63, 8.53, 27.58], [6.14, 1.46, 26.45], [3.75, 0.51, 26.1], [9.24, 7.45, 25.75], [11.62, 8.56, 24.66], [5.27, 0.55, 24.28], [6.83, 8.59, 23.85], [9.21, 7.5, 22.8], [6.82, 0.49, 22.46], [4.55, 1.57, 22.02], [6.96, 8.67, 20.85], [0.43, 0.61, 20.47], [9.99, 8.58, 20.21]], "largest_force_eV_per_A": 0.018}, "notes_on_the_results": {"warnings": ["The joined cell has rearranged, moving an atom of Cu in CuAl₂ by 2.7 Å, and another search could end elsewhere."]}, "run_times": ["structure search with the learned potential PET-MAD and D3 (111 atoms): 481 s on 16 vCPUs (AMD EPYC).", "r²SCAN+rVV10 relaxation of a slab in our DFT code, 7 runs (48 to 111 atoms): 48 to 154 s each on 16 vCPUs (AMD EPYC).", "r²SCAN+rVV10 single point of a slab in our DFT code, 7 runs (48 to 111 atoms): 51 to 248 s each on 16 vCPUs (AMD EPYC, Intel Xeon)."]}